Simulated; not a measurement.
{"formula": "MgPt2P", "space_group": "Pnma", "property": "relaxed structure and formation energy", "method": {"name": "r²SCAN", "program": "our DFT code", "known_error": "On compounds other than oxides and halides in our tests, it missed measured formation enthalpies by 0.06 eV per atom and volumes by 1.6% on average. Its competing phases and elements may have used any of our builds. Put on one zero, their energies agreed within 0.13 meV per atom in nine of ten, but about one magnetic run in fifty ended in another state."}, "notes": ["A learned potential took the relaxation's first steps, and DFT finished it. No distortion of lower symmetry was looked for, except any that an order of spins or orbitals brings, so the crystal may be unstable against one.", "The values with spin–orbit coupling rest on a further run, with no atom moved. All the others leave it out. In our tests on six compounds, our DFT code and VASP differed by 0.01 eV per atom on average in the coupling's effect on the formation energy.", "The hull is built from a list of measured and predicted phases of these elements, in the same method. Most of those were relaxed by a learned potential and then loosely by DFT, which in a few left the potential's cell as it was.", "In our tests the cohesive energies of 22 transition metals missed by 0.4 eV per atom on average, and a compound carries its elements' errors in proportion.", "The states at the Fermi level are averaged over about 0.1 eV.", "The formation energy is relative to hcp Mg, fcc Pt and black P (measured enthalpies usually start from red P or else from white P, which lies higher).", "Our list of phases has no other structure of this formula, so none was compared."], "values": {"formation_energy_eV_per_atom": -0.713, "energy_above_hull_meV_per_atom": 93, "cohesive_energy_eV_per_atom": 4.83, "band_gap_eV": 0.0, "states_at_fermi_level_per_eV_per_atom": 0.22, "unenhanced_sommerfeld_coefficient_mJ_per_K2_per_mol_of_atoms": 0.51, "density_g_per_cm3": 11.77, "volume_Å3_per_atom": 15.71, "magnetic_order": "none", "formation_energy_with_spin_orbit_eV_per_atom": -0.68, "band_gap_with_spin_orbit_eV": 0.0, "states_at_fermi_level_with_spin_orbit_per_eV_per_atom": 0.22, "dimensions_of_bonding": 3, "is_polar": false, "nearest_neighbours_Å": {"Pt–P": 2.32, "Mg–Pt": 2.78}, "neighbours": {"Mg": "8 Pt at 2.78 to 2.97 Å and 3 P (1 at 2.81, 1 at 2.83 and 1 at 3.06 Å)", "Pt": "3 P (1 at 2.32, 1 at 2.42 and 1 at 2.71 Å), 4 Mg at 2.78 to 2.97 Å and 4 Pt (1 at 2.82, 2 at 2.88 and 1 at 2.91 Å)", "P": "6 Pt (2 at 2.32, 2 at 2.42 and 2 at 2.71 Å) and 3 Mg (1 at 2.81, 1 at 2.83 and 1 at 3.06 Å)"}, "shortest_distances_of_other_pairs_Å": {"Mg–Mg": 3.52}, "lowest_mixture_of_other_formulas": [{"formula": "MgPt", "space_group": "P4/mmm", "share_of_atoms": 0.429, "formation_energy_eV_per_atom": -0.912, "structure_is_by_analogy": true}, {"formula": "PtP2", "space_group": "Pa-3", "share_of_atoms": 0.321, "formation_energy_eV_per_atom": -0.794, "structure_is_from": "the Materials Project"}, {"formula": "MgPt5P", "space_group": "P4/mmm", "share_of_atoms": 0.25, "formation_energy_eV_per_atom": -0.643, "structure_is_from": "the Materials Project"}], "energy_above_that_mixture_meV_per_atom": 93}, "structure": {"cell": {"a": 6.72, "b": 6.792, "c": 5.509}, "sites": [["Mg", "4c", 0.0151, 0.25, 0.1557], ["Pt", "8d", 0.2045, 0.0426, 0.5701], ["P", "4c", 0.3646, 0.25, 0.8682]], "relaxed_in": "r²SCAN", "before_relaxation": {"source": "a calculated one from the Alexandria database", "space_group": "Pnma", "cell": {"a": 6.741, "b": 6.836, "c": 5.556}, "sites": [["Mg", "4c", 0.0153, 0.25, 0.1534], ["Pt", "8d", 0.2029, 0.0426, 0.5727], ["P", "4c", 0.3682, 0.25, 0.8677]]}}, "notes_on_the_results": {"notes": ["Through its 3 P, Mg shares edges with 2 Pt, and corners with 6 Mg (Mg–P–Mg 77 to 143°) and 14 Pt. Through its 3 P, Pt shares edges with 1 Mg and 2 Pt, and corners with 7 Mg and 11 Pt (Pt–P–Pt 75 to 140°).", "The relaxed crystal is itself among the listed phases, one built by analogy with a form of MgNi₂P.", "No lower state came from starting with parallel spins.", "Its electrons could fill whole bands, but these overlap the next by at least 0.99 eV."]}, "run_times": {"relaxation_and_ground_state": ["The learned potential PET-MAD, first guess at the structure, which DFT may not use (16 atoms): 13 s on 4 vCPUs (AMD EPYC).", "Our DFT code, r²SCAN single point, 2 runs (16 atoms): 17 s (128 k-points, light settings) and 30 s (48 k-points, spin-polarised) on 4 vCPUs (Intel Xeon).", "Our DFT code, r²SCAN single point, 3 runs (16 atoms): from 9 s to 19 s (both of those: 128 k-points, spin-polarised, light settings) on 16 vCPUs, summing to 37 s.", "Our DFT code, r²SCAN relaxation (16 atoms, 160 k-points, 8 steps): 15 s on 16 vCPUs (AMD EPYC).", "Our DFT code, r²SCAN single point with band energies (16 atoms, 160 k-points, bands at 174 k-points): 15 s on 16 vCPUs (Intel Xeon).", "Our DFT code, r²SCAN single point with density of states (16 atoms, 108 k-points, 864-point k-mesh for the density of states): 12 s on 16 vCPUs (Intel Xeon).", "Our DFT code, r²SCAN+SOC single point with density of states (16 atoms, 108 k-points, 864-point k-mesh for the density of states): 51 s on 16 vCPUs (AMD EPYC).", "Together these used 39 vCPU-minutes."]}}